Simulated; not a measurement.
{"reaction": "Se(CF3)Cl → SeCl + CF3", "what": "Loss of CF3 from chloro(trifluoromethyl)selenium as a radical, in the gas", "ligands": {"CF3": "trifluoromethyl"}, "about": "Each species is calculated as one uncharged molecule in vacuum, in its lowest form found, whatever its form in a real solid, liquid or vapour. Molecules are chosen to fill series, and some have never been made.", "series": ["Loss of CF3 from M(CF3)Cl as a radical, in the gas", "Loss of X from SeClX as a radical, in the gas", "Loss of CF3 from Se(CF3)Z as a radical, in the gas"], "method": {"program": "The DFT code, in Gaussian basis sets, with all electrons and scalar relativity (X2C).", "structures": "Shapes, conformers and spins were searched with the learned potential OrbMol-v2. The lowest few of each spin were then relaxed in PBE0-D3(BJ), which also gave the harmonic vibrations. That used x2c-TZVPPall on C and H, and the energies' basis on other atoms.", "energies": "Single points on those structures, each with a search for lower electronic states, in x2c-TZVPPall (quadruple zeta from K on) with added diffuse functions, and with no counterpoise correction. Open shells are unrestricted, and so is a singlet where that lowers it. Each species has the spin that is lowest in ωB97M-V, which is the main method. ωB97M(2) is a double hybrid.", "CCSD(T)": "On restricted Hartree–Fock orbitals, in x2c-TZVPPall, plus MP2's change on going to x2c-QZVPPall with added diffuse functions. Hf to Hg instead have cc-pwCVTZ-PP and cc-pwCVQZ-PP, with core potentials. The valence is correlated, with any shells just under it, and the rest is frozen. It isn't extrapolated to a complete basis.", "thermal_terms": "An ideal gas at 1 bar, of rigid rotors with PBE0-D3(BJ)'s unscaled harmonic vibrations. The entropy of modes under about 100 cm⁻¹ is damped by Grimme's formula. Only one conformer counts, so entropies and free energies of floppy molecules are rough. All the methods share these terms, and the spin–orbit shift.", "charges_and_bond_orders": "Intrinsic charges and spin populations come from the DFT code's own form of intrinsic atomic orbitals, and bond orders are Wiberg–Mayer indices in similar orbitals.", "spin_orbit_coupling": "Only degenerate radicals' first-order lowering is counted, from their PBE0 orbitals, or for a free atom from the DFT code's built-in PBE atom."}, "check_against_measurements": "On 36 measured main-group bond enthalpies (nearly all to H, halogens or alkyls, and none of them to Ga or In), ωB97M-V is off by a mean of 10 kJ/mol (3.1%), and passes the marks that were set beforehand. Its changes between like molecules are 18% off, and 40 of the 40 clear ones have the right sign. The other methods' mean errors are PBE0-D3(BJ) 4.7% on 39, r²SCAN-D4 5.4% on 39, ωB97M(2) 3.3%, CCSD(T) 3.3% on 38. Cases that the two ωB97M functionals were probably fitted to don't count for those.", "check_of_the_search": "Of 139 random reactions that were searched again, with 2.5 times the effort and other random starts, 0 of 263 species and 2 of 32 saddles came out over 4 kJ/mol lower. The largest fall in a barrier was 41 kJ/mol (13%). The reaction enthalpies moved by a mean of 0.1 kJ/mol (0.04%). That leaves out 1 whose repeat hadn't ended.", "products_less_reactants": {"enthalpy_at_298_K_kJ_per_mol": {"ωB97M-V": 247.7, "PBE0-D3(BJ)": 234.9, "r²SCAN-D4": 231.0, "ωB97M(2)": 250.7, "CCSD(T)": 246.6}, "agreement": "The 5 values agree on its sign. They span 20 kJ/mol, or 8% of ωB97M-V's.", "its_parts_kJ_per_mol": {"ωB97M-V electronic energy": 262.8, "spin–orbit shift": -10.5, "PBE0-D3(BJ) zero-point energy": -6.0, "heating to 298 K": 1.4}, "PBE0-D3(BJ)_entropy_at_298_K_J_per_mol_K": 161, "ωB97M-V_Gibbs_energy_at_1_bar_kJ_per_mol": {"298 K": 200, "500 K": 166, "700 K": 134}, "D3(BJ)_dispersion's_part_of_PBE0's_value_kJ_per_mol": 6.7}, "the_broken_bond_in_PBE0-D3(BJ)": {"ligand": "CF3", "distances_Å": {"Se–C": 1.968}, "bond_order": 0.92, "relaxed_force_constant_N_per_m": 238, "ligand's_intrinsic_charge_e": -0.08, "ligand's_Bader_charge_e": -0.18, "electronic_energy_to_part_the_unrelaxed_fragments_kJ_per_mol": 258, "their_relaxation_afterwards_kJ_per_mol": {"the rest": -1, "the ligand": -8}}, "ceilings_on_the_rate": {"method": "A rough ceiling, as no path was searched: the equilibrium constant, times the rate at which the two products would rejoin if every collision of hard spheres 5 Å across did so, and at most kT/h. A barrier to rejoining, a change of spin or the need to line up makes the real rate lower, perhaps by powers of ten. It's the forward rate alone, in the high-pressure limit, so a small molecule at a reactor's pressure can be far slower, and a surface far faster. The rates aren't checked against measurements, and an error of 10 kJ/mol changes one 8-fold at 300 °C. The methods share their entropies, whose error can be tenfold too, and isn't in the spread.", "200 °C": {"log10_of_the_rate_per_s": {"ωB97M-V": -9.1, "PBE0-D3(BJ)": -7.7, "r²SCAN-D4": -7.3, "ωB97M(2)": -9.4, "CCSD(T)": -9.0}, "spread_across_methods_in_powers_of_ten": 2.2, "in_ωB97M-V": {"set_by": "the products' parting", "ΔH_kJ_per_mol": 246, "log10_of_the_prefactor_of_exp(−ΔH/RT)_per_s": 18.1}}, "300 °C": {"log10_of_the_rate_per_s": {"ωB97M-V": -4.3, "PBE0-D3(BJ)": -3.2, "r²SCAN-D4": -2.8, "ωB97M(2)": -4.6, "CCSD(T)": -4.3}, "spread_across_methods_in_powers_of_ten": 1.8, "in_ωB97M-V": {"set_by": "the products' parting", "ΔH_kJ_per_mol": 245, "log10_of_the_prefactor_of_exp(−ΔH/RT)_per_s": 18.0}}, "400 °C": {"log10_of_the_rate_per_s": {"ωB97M-V": -1.0, "PBE0-D3(BJ)": 0.0, "r²SCAN-D4": 0.3, "ωB97M(2)": -1.3, "CCSD(T)": -0.9}, "spread_across_methods_in_powers_of_ten": 1.5, "in_ωB97M-V": {"set_by": "the products' parting", "ΔH_kJ_per_mol": 244, "log10_of_the_prefactor_of_exp(−ΔH/RT)_per_s": 17.9}}}, "species": [{"species": "Se(CF3)Cl", "name": "chloro(trifluoromethyl)selenium", "formula": "CClF3Se", "spin": "singlet", "starts_relaxed": {"by the learned potential": 24, "by DFT, until clearly higher": 4}, "in_PBE0-D3(BJ)": {"bonds_to_the_centre": [{"ligand": "CF3", "count": 1, "distances_Å": {"Se–C": 1.968}, "bond_order": 0.92, "relaxed_force_constant_N_per_m": 238, "ligand's_intrinsic_charge_e": -0.08}, {"ligand": "Cl", "count": 1, "distances_Å": {"Se–Cl": 2.144}, "bond_order": 0.96, "relaxed_force_constant_N_per_m": 277, "ligand's_intrinsic_charge_e": -0.19}], "angles_degrees": {"C–Se–Cl": [97]}, "centre's_charge_e": {"intrinsic": 0.27, "Bader": 0.49}, "dipole_moment_D": 1.05, "highest_filled_level_eV": -7.48, "orbital_gap_eV": 4.85, "zero_point_energy_kJ_per_mol": 41.1, "entropy_at_298_K_J_per_mol_K": 349, "strongest_harmonic_infrared_bands_[cm⁻¹,km/mol]": [[439, 16], [757, 21], [1116, 427], [1198, 210], [1208, 231]], "atoms_Å": "Se 0.000 0.000 0.000; F -0.560 -0.300 2.578; C 0.260 0.495 1.887; F 1.501 0.296 2.306; F -0.057 1.757 2.137; Cl 1.399 1.396 -0.833"}}, {"species": "SeCl", "name": "selenium monochloride", "formula": "ClSe", "spin": "doublet", "⟨S²⟩_in_ωB97M-V": 0.753, "starts_relaxed": {"by the learned potential": 8, "by DFT, until clearly higher": 1}, "in_PBE0-D3(BJ)": {"bonds_to_the_centre": [{"ligand": "Cl", "count": 1, "distances_Å": {"Se–Cl": 2.117}, "bond_order": 1.16, "relaxed_force_constant_N_per_m": 298, "ligand's_intrinsic_charge_e": -0.13}], "centre's_charge_e": {"intrinsic": 0.13, "Bader": 0.3}, "centre's_intrinsic_spin_population": 0.89, "dipole_moment_D": 0.67, "highest_filled_level_eV": -6.81, "orbital_gap_eV": 2.36, "zero_point_energy_kJ_per_mol": 2.7, "entropy_at_298_K_J_per_mol_K": 245, "strongest_harmonic_infrared_bands_[cm⁻¹,km/mol]": [[455, 21]], "atoms_Å": "Se 0.000 0.000 0.000; Cl -0.009 -1.930 0.871"}}, {"species": "CF3", "name": "trifluoromethyl radical", "formula": "CF3", "smiles": "F[C](F)F", "spin": "doublet", "⟨S²⟩_in_ωB97M-V": 0.752}], "run_times": ["search over shapes, conformers and spins, with the learned potential OrbMol-v2, 3 runs (2 to 6 atoms): 10 to 22 s each on 4 vCPUs (AMD EPYC).", "PBE0-D3(BJ) relaxations and vibrations, in the DFT code, 3 runs (2 to 6 atoms): 25 to 312 s each on 4 vCPUs (AMD EPYC).", "single points in four functionals, with PBE0's charges and bond orders, in the DFT code, 3 runs (2 to 6 atoms): 10 to 107 s each on 4 vCPUs (AMD EPYC).", "CCSD(T) in a triple-zeta basis, and MP2 in a quadruple-zeta one, in the DFT code (6 atoms): 49 s on 8 vCPUs (AMD EPYC).", "CCSD(T) in a triple-zeta basis, and MP2 in a quadruple-zeta one, in the DFT code, 2 runs (2 to 4 atoms): 16 to 17 s each on 4 vCPUs (AMD EPYC).", "PBE0-D3(BJ) single points of the two unrelaxed fragments, in the DFT code (2 atoms): 6 s on 4 vCPUs (AMD EPYC)."]}